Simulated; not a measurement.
{"formula": "Dy2S3", "space_group": "Pnma", "property": "lattice thermal conductivity", "of": {"temperature_K": 600}, "method": {"name": "the phonons' Boltzmann equation with three-phonon, four-phonon and isotope scattering, and wave-like tunnelling between branches, on forces from r²SCAN", "program": "Our DFT code, phono3py 4.13 and FourPhonon 1.3, with our own scripts for the force constants", "known_error": "In our test of r²SCAN near 300 K on 7 crystals with such strongly damped phonons, it was typically a factor of 1.4 from the measured value, and mostly too low."}, "notes": ["The conductivity is a mean over directions, for the perfect lattice as it is at 0 K, whether or not that survives to this temperature.", "The force constants were fitted to the forces in 70 randomly displaced supercells, with Born charges found by perturbation theory in our DFT code with r²SCAN.", "The strongest bonds set the cubic forces' share, which says little of a loosely held atom.", "The carriers' medians are weighted by the heat that each mode carries, and that of the free path needn't be the product of the other two. These medians follow whichever modes still carry the heat, so more scattering can raise them.", "The carriers' speed along a direction is only its part that way, and the figures that name no direction are of the mean.", "Branches are counted from the lowest at each wavevector.", "The phonons' mesh has 315 wavevectors, and a listed mode's share of the heat is that of all its equivalent wavevectors together. The modes nearest Γ also stand for the longer waves that the mesh misses, so their shares, and those of the lowest frequencies, depend on the mesh.", "Tunnelling between branches is in the conductivity, and is left out of the shares of the heat and of the medians.", "The 4f levels of Dy, which scatter phonons and hold heat in a real crystal, are left out.", "An element's sites are numbered in the order in which the structure lists them.", "Wavevectors q are in the reciprocal axes of the conventional cell.", "Our tests of these vibrations against measurement had no crystal with a partly filled 4f shell in the core.", "The remaining notes are on the crystal's structure and ground state.", "A real form can lie above another if it is made at high pressure or temperature. DFT can also misrank two forms, as r²SCAN puts rutile above anatase, and hcp Co above bcc.", "Dy is calculated as trivalent, with its 4f electrons held in the core, so their moment and levels are left out. Its PAW file is pslibrary's, regenerated with an added f projector that was set by agreement with VASP."], "caution": "Some of these results are doubtful; see the notes after them.", "structure": {"cell": {"a": 7.303, "b": 3.876, "c": 15.158}, "sites": [["Dy", "4c", 0.1392, 0.25, 0.2049], ["Dy", "4c", 0.2661, 0.25, 0.9575], ["S", "4c", 0.0105, 0.25, 0.3927], ["S", "4c", 0.1521, 0.25, 0.7816], ["S", "4c", 0.377, 0.25, 0.5679]], "relaxed_in": "r²SCAN", "starting_structure": "a measured one from the Crystallography Open Database"}, "values": {"conductivity_W_per_m_K": 1.3, "conductivity_by_axis_W_per_m_K": {"a": 1.1, "b": 1.9, "c": 0.97}, "isotopically_pure_conductivity_W_per_m_K": 1.3, "conductivity_in_100_nm_grains_W_per_m_K": 1.2, "conductivity_by_axis_within_one_100_nm_grain_W_per_m_K": {"a": 0.97, "b": 1.7, "c": 0.85}, "frequency_below_which_heat_is_carried_in_100_nm_grains_cm-1": {"50%": 58, "90%": 136}, "percent_of_heat_by_the_lowest_three_branches_in_100_nm_grains": 41, "lattice_thermal_diffusivity_mm2_per_s": 0.71, "isochoric_heat_capacity_MJ_per_m3_K": 1.89, "heat_carriers": {"median_free_path_nm": 9.6, "median_speed_km_per_s": 2.2, "median_lifetime_ps": 3.9, "percent_of_heat_capacity_that_carries_half_the_heat": 1.0}, "heat_carriers_along_the_best_direction": {"median_speed_km_per_s": 1.6, "median_lifetime_ps": 3.2, "percent_of_heat_capacity_that_carries_half_the_heat": 1.2}, "heat_carriers_along_the_worst_direction": {"median_speed_km_per_s": 1.8, "median_lifetime_ps": 5.5, "percent_of_heat_capacity_that_carries_half_the_heat": 0.28}, "frequency_below_which_heat_is_carried_cm-1": {"50%": 51, "90%": 130}, "percent_of_heat_by_frequency_cm-1": {"0 to 25": 17, "25 to 50": 32, "50 to 75": 19, "75 to 100": 13, "100 to 125": 8, "125 to 150": 5, "150 to 175": 0, "175 to 200": 1, "200 to 225": 1, "over 225": 4}, "percent_of_heat_by_branch": {"1": 16, "2": 18, "3": 14, "4": 5, "5": 9, "6": 1, "7 to 60": 38}, "modes_that_carry_the_most_heat": [{"branch": 3, "at": "q = (0, 1/15, 0)", "equivalent_wavevectors": 2, "frequency_cm-1": 29, "speed_km_per_s": 5.0, "lifetime_ps": 21, "percent_of_heat": 4.5}, {"branch": 2, "at": "q = (1/7, 1/15, 1/3)", "equivalent_wavevectors": 8, "frequency_cm-1": 31, "speed_km_per_s": 2.6, "lifetime_ps": 11, "percent_of_heat": 2.6}, {"branch": 5, "at": "q = (1/7, 0, 1/3)", "equivalent_wavevectors": 4, "frequency_cm-1": 45, "speed_km_per_s": 4.1, "lifetime_ps": 6.8, "percent_of_heat": 2.3}, {"branch": 3, "at": "q = (1/7, 1/15, 0)", "equivalent_wavevectors": 4, "frequency_cm-1": 40, "speed_km_per_s": 4.4, "lifetime_ps": 6.4, "percent_of_heat": 2.2}, {"branch": 5, "at": "q = (1/7, 1/15, 1/3)", "equivalent_wavevectors": 8, "frequency_cm-1": 52, "speed_km_per_s": 3.9, "lifetime_ps": 4.0, "percent_of_heat": 2.1}, {"branch": 5, "at": "q = (0, 1/15, 1/3)", "equivalent_wavevectors": 4, "frequency_cm-1": 43, "speed_km_per_s": 3.8, "lifetime_ps": 6.8, "percent_of_heat": 2.0}, {"branch": 3, "at": "q = (1/7, 0, 0)", "equivalent_wavevectors": 2, "frequency_cm-1": 27, "speed_km_per_s": 3.9, "lifetime_ps": 12, "percent_of_heat": 1.9}, {"branch": 2, "at": "q = (0, 1/15, 0)", "equivalent_wavevectors": 2, "frequency_cm-1": 16, "speed_km_per_s": 2.7, "lifetime_ps": 27, "percent_of_heat": 1.8}], "heat_capacity_weighted_anharmonic_linewidth_percent_of_frequency": 4.8, "cubic_forces_at_classical_thermal_displacements_percent_of_harmonic": 22, "four_phonon_percent_of_heat_carrying_phonons_scattering": 12, "tunnelling_percent_of_conductivity": 21}, "ground_state": {"method": "r²SCAN", "program": "our DFT code", "energy_above_hull_meV_per_atom": 13, "magnetic_order_without_4f_moments": "none"}, "notes_on_the_results": {"notes": ["The conductivity would be 12% higher without four-phonon scattering, and 1% lower in the relaxation-time approximation.", "Our own correction for the longest sound waves, which phono3py's mesh samples poorly, gives 10% of the conductivity.", "The grains' walls are taken to scatter every phonon. The conductivity in grains includes 0.28 W/(m K) of tunnelling, which was calculated again with the walls' scattering added to the modes' widths. The values by axis within one grain include tunnelling.", "Tunnelling isn't calculated again for the mean values without four-phonon scattering and with one isotope of each element, but is held at 0.28 W/(m K).", "By the fitted force constants, the lowest optical mode at Γ is 42 cm⁻¹, moving the atoms mostly along a, with 90% of its kinetic energy on Dy (82% on Dy1); and the lowest mode of the waves that double the cell, at q = (0, 0, 1/2), is 28 cm⁻¹, moving the atoms mostly along b, with 78% of its kinetic energy on Dy (40% on Dy2 and 38% on Dy1) and 22% on S. Under 40 cm⁻¹ the fit can be off by tens of cm⁻¹, and can hide a weak instability. A mode can be low because its atoms are heavy, so these shares needn't show which atom is held most loosely.", "At 600 K its phonons are strongly damped. Heat then also shifts their frequencies, which is left out, and can change the value by a third or more.", "A separate calculation of its harmonic spectrum, by frozen waves, found no imaginary mode at its own wavevectors.", "The remaining notes are on the crystal's structure and ground state.", "The crystal lies 13 meV per atom above another structure of this formula, one built by analogy with a form of Tm₂S₃, in space group Ia-3.", "At its size, the gap in r²SCAN is typically 20 to 40% too narrow, by our tests, and can be under half the real one."]}, "run_times": {"this_property": ["Drawing of randomly displaced supercells: 2 s on 4 vCPUs (AMD EPYC).", "Our DFT code, r²SCAN single point, 74 runs: from 10 s (60 atoms, 5 k-points) to 59 s (100 atoms, 12 k-points) on 16 vCPUs (AMD EPYC), summing to 27 min.", "Our DFT code, r²SCAN DFPT permittivity and Born charges with their ground state (20 atoms, 48 k-points, 384-point k-mesh for the field's response in a reduced basis): 3.3 min on 16 vCPUs (AMD EPYC).", "phono3py and FourPhonon, phonon Boltzmann transport with three-phonon scattering and randomly sampled four-phonon processes, after a fit of force constants to given forces (20 atoms, 315 three-phonon q-points): 3.7 min on 16 vCPUs (AMD EPYC).", "Together these used 9.0 vCPU-hours."]}}